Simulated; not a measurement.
{"material": "amorphous Nb₀.₆Si₀.₄O₂.₃ on GaN", "family": "amorphous insulators on GaN and silicon carbide", "design": {"channel": "GaN", "host": "Nb", "guest": "Si", "share": 0.4, "nitrogen": 0}, "what": "one periodic stack of amorphous Nb₀.₆Si₀.₄O₂.₃ and GaN(0001), with two interfaces", "formula": "Ga120Nb20H18N120O85Si13", "method": "Quenched from the melt with the learned potential PET-MAD, and partly relaxed in r²SCAN with the channel's inner planes held. The barriers use this stack's line-up, HSE06 edges for the channel, and dielectric-dependent PBE0 edges for the vibrating glass. The channel is two mirrored halves, whose backs are capped with hydrogen and face each other across a gap.", "check_against_measurements": {"summary": "Barriers for holes were compared with 18 photoemission values from three groups, mostly of simple oxides on GaN. A change of insulator within one group's values was 0.63 eV off, against 1.03 eV for predicting no change, but among the metal oxides alone it was hardly better than predicting no change. Barriers for electrons failed the same check (1.6 eV off, no better than no change), and oxynitrides, the interface's own dipole and the other properties are unchecked.", "properties": {"barrier for holes": {"bar": "missed, with an error in a change of 0.63 eV, where 0.5 was allowed and predicting no change gives 1.03", "least_change_taken_as_resolved": "0.65 eV"}}, "failed": {"barrier for electrons": "an error in a change of 1.63 eV, against a bar of 0.50 and 1.60 for predicting no change"}}, "known_limit": "Against 12 measured cases on GaN and SiC, ten of this method's conduction edges were within about 0.8 eV, as often high as low. MgO's was about 3 eV too low, and that of an oxide of Al and Ti 1.5 eV too high. So a change in the barrier for electrons between insulators was no better than predicting none.", "caveats": ["By our own rule, a cell is partly crystallised if its cations' strongest Bragg peak is over half a perfect crystal's. Glassy ones have 0.15 to 0.4 of it, and some lie between.", "The hybrid's gaps of these glasses can miss those of real films by about 2 eV either way. Silica's is 9.9 eV against a measured 8.9 (Afanas'ev and Stesmans, 2000), and MgO's barriers on GaN are 2.3 eV for holes and 0.1 for electrons, against a measured 1.2 and 2.8 (Supardan and colleagues, 2019)."], "quench_ps": 13.8, "partly_crystallised": false, "strongest_bragg_peak_of_the_cations": 0.276, "barriers_ev": {"electrons": 1.055, "holes": 1.929}, "r2scan_gap_at_one_k_point_ev": 2.355, "largest_force_left_ev_angstrom": 0.127, "structure_from_learned_potential": {"lattice_angstrom": [[9.567, 5.524, 0.0], [-9.567, 5.524, 0.0], [0.0, 0.0, 47.604]], "sites_fractional": [["Ga", 0.9997, 0.5002, 0.5889], ["Ga", 0.1636, 0.8324, 0.5865], ["Ga", 0.9957, 0.9961, 0.5888], ["Ga", 0.1663, 0.3323, 0.5908], ["Ga", 0.3342, 0.668, 0.5888], ["Ga", 0.3307, 0.167, 0.5875], ["Ga", 0.5068, 0.5041, 0.5892], ["Ga", 0.6654, 0.834, 0.5905], ["Ga", 0.4925, 0.9977, 0.5914], ["Ga", 0.6687, 0.3386, 0.5915], ["Ga", 0.8355, 0.6685, 0.5835], ["Ga", 0.8327, 0.1661, 0.5895], ["N", 0.1663, 0.6654, 0.5758], ["N", 0.3317, 0.0005, 0.575], ["N", 0.1629, 0.1661, 0.5761], ["N", 0.335, 0.4984, 0.577], ["N", 0.4998, 0.8372, 0.5762], ["N", 0.5011, 0.3342, 0.5766], ["N", 0.6676, 0.6709, 0.5745], ["N", 0.83, 0.9999, 0.5762], ["N", 0.6628, 0.1672, 0.5786], ["N", 0.8332, 0.4968, 0.5747], ["N", 0.0015, 0.8356, 0.5728], ["N", 0.0009, 0.3331, 0.5761], ["Ga", 0.1666, 0.6661, 0.5347], ["Ga", 0.3339, 0.0001, 0.5345], ["Ga", 0.1657, 0.1667, 0.535], ["Ga", 0.3333, 0.4992, 0.5354], ["Ga", 0.5004, 0.8346, 0.5353], ["Ga", 0.501, 0.3339, 0.5351], ["Ga", 0.6659, 0.6677, 0.5341], ["Ga", 0.8325, 0.9996, 0.5352], ["Ga", 0.6656, 0.1666, 0.5361], ["Ga", 0.8332, 0.4982, 0.5342], ["Ga", 0.0009, 0.8346, 0.5332], ["Ga", 0.0004, 0.333, 0.5352], ["N", 0.0, 0.5, 0.5214], ["N", 0.1667, 0.8333, 0.5214], ["N", 0.0, 0.0, 0.5214], ["N", 0.1667, 0.3333, 0.5214], ["N", 0.3333, 0.6667, 0.5214], ["N", 0.3333, 0.1667, 0.5214], ["N", 0.5, 0.5, 0.5214], ["N", 0.6667, 0.8333, 0.5214], ["N", 0.5, 0.0, 0.5214], ["N", 0.6667, 0.3333, 0.5214], ["N", 0.8333, 0.6667, 0.5214], ["N", 0.8333, 0.1667, 0.5214], ["Ga", 0.0, 0.5, 0.4803], ["Ga", 0.1667, 0.8333, 0.4803], ["Ga", 0.0, 0.0, 0.4803], ["Ga", 0.1667, 0.3333, 0.4803], ["Ga", 0.3333, 0.6667, 0.4803], ["Ga", 0.3333, 0.1667, 0.4803], ["Ga", 0.5, 0.5, 0.4803], ["Ga", 0.6667, 0.8333, 0.4803], ["Ga", 0.5, 0.0, 0.4803], ["Ga", 0.6667, 0.3333, 0.4803], ["Ga", 0.8333, 0.6667, 0.4803], ["Ga", 0.8333, 0.1667, 0.4803], ["N", 0.1667, 0.6667, 0.4668], ["N", 0.3333, 1.0, 0.4668], ["N", 0.1667, 0.1667, 0.4668], ["N", 0.3333, 0.5, 0.4668], ["N", 0.5, 0.8333, 0.4668], ["N", 0.5, 0.3333, 0.4668], ["N", 0.6667, 0.6667, 0.4668], ["N", 0.8333, 1.0, 0.4668], ["N", 0.6667, 0.1667, 0.4668], ["N", 0.8333, 0.5, 0.4668], ["N", 0.0, 0.8333, 0.4668], ["N", 1.0, 0.3333, 0.4668], ["Ga", 0.1667, 0.6667, 0.4257], ["Ga", 0.3333, 1.0, 0.4257], ["Ga", 0.1667, 0.1667, 0.4257], ["Ga", 0.3333, 0.5, 0.4257], ["Ga", 0.5, 0.8333, 0.4257], ["Ga", 0.5, 0.3333, 0.4257], ["Ga", 0.6667, 0.6667, 0.4257], ["Ga", 0.8333, 1.0, 0.4257], ["Ga", 0.6667, 0.1667, 0.4257], ["Ga", 0.8333, 0.5, 0.4257], ["Ga", 0.0, 0.8333, 0.4257], ["Ga", 1.0, 0.3333, 0.4257], ["N", 0.0, 0.5, 0.4123], ["N", 0.1667, 0.8333, 0.4123], ["N", 0.0, 0.0, 0.4123], ["N", 0.1667, 0.3333, 0.4123], ["N", 0.3333, 0.6667, 0.4123], ["N", 0.3333, 0.1667, 0.4123], ["N", 0.5, 0.5, 0.4123], ["N", 0.6667, 0.8333, 0.4123], ["N", 0.5, 0.0, 0.4123], ["N", 0.6667, 0.3333, 0.4123], ["N", 0.8333, 0.6667, 0.4123], ["N", 0.8333, 0.1667, 0.4123], ["Ga", 0.0, 0.5, 0.3712], ["Ga", 0.1667, 0.8333, 0.3712], ["Ga", 0.0, 0.0, 0.3712], ["Ga", 0.1667, 0.3333, 0.3712], ["Ga", 0.3333, 0.6667, 0.3712], ["Ga", 0.3333, 0.1667, 0.3712], ["Ga", 0.5, 0.5, 0.3712], ["Ga", 0.6667, 0.8333, 0.3712], ["Ga", 0.5, 0.0, 0.3712], ["Ga", 0.6667, 0.3333, 0.3712], ["Ga", 0.8333, 0.6667, 0.3712], ["Ga", 0.8333, 0.1667, 0.3712], ["N", 0.1667, 0.6667, 0.3577], ["N", 0.3333, 1.0, 0.3577], ["N", 0.1667, 0.1667, 0.3577], ["N", 0.3333, 0.5, 0.3577], ["N", 0.5, 0.8333, 0.3577], ["N", 0.5, 0.3333, 0.3577], ["N", 0.6667, 0.6667, 0.3577], ["N", 0.8333, 1.0, 0.3577], ["N", 0.6667, 0.1667, 0.3577], ["N", 0.8333, 0.5, 0.3577], ["N", 0.0, 0.8333, 0.3577], ["N", 1.0, 0.3333, 0.3577], ["H", 0.3333, 1.0, 0.3363], ["H", 0.1667, 0.1667, 0.3363], ["H", 0.3333, 0.5, 0.3363], ["H", 0.5, 0.8333, 0.3363], ["H", 0.6667, 0.6667, 0.3363], ["H", 0.6667, 0.1667, 0.3363], ["H", 0.8333, 0.5, 0.3363], ["H", 0.0, 0.8333, 0.3363], ["H", 1.0, 0.3333, 0.3363], ["Ga", 0.9999, 0.499, 0.0019], ["Ga", 0.1713, 0.8377, 0.0011], ["Ga", 0.0037, 0.0031, 0.0021], ["Ga", 0.17, 0.3417, 0.9999], ["Ga", 0.3416, 0.6728, 0.9999], ["Ga", 0.3345, 0.1714, 0.0013], ["Ga", 0.506, 0.5093, 0.999], ["Ga", 0.6728, 0.8417, 0.9997], ["Ga", 0.5033, 0.0074, 0.9994], ["Ga", 0.6715, 0.3428, 0.0001], ["Ga", 0.8416, 0.6737, 0.0017], ["Ga", 0.8381, 0.1699, 0.9985], ["N", 0.1713, 0.6686, 0.0127], ["N", 0.3374, 0.0053, 0.0145], ["N", 0.1689, 0.1739, 0.0134], ["N", 0.3404, 0.5052, 0.0135], ["N", 0.5061, 0.8433, 0.0135], ["N", 0.5019, 0.3406, 0.0129], ["N", 0.6713, 0.6723, 0.0132], ["N", 0.8365, 0.0045, 0.0137], ["N", 0.6721, 0.1745, 0.0118], ["N", 0.837, 0.5056, 0.0146], ["N", 0.0064, 0.8373, 0.015], ["N", 0.0006, 0.3317, 0.0146], ["Ga", 0.1677, 0.6669, 0.0542], ["Ga", 0.3342, 0.0005, 0.0548], ["Ga", 0.167, 0.1681, 0.0545], ["Ga", 0.3345, 0.5005, 0.0543], ["Ga", 0.501, 0.835, 0.0543], ["Ga", 0.5003, 0.3348, 0.0542], ["Ga", 0.6668, 0.6673, 0.0543], ["Ga", 0.8332, 0.0006, 0.0545], ["Ga", 0.6678, 0.1676, 0.0537], ["Ga", 0.8338, 0.5006, 0.055], ["Ga", 0.001, 0.8336, 0.0553], ["Ga", 0.9997, 0.332, 0.0548], ["N", 0.0, 0.5, 0.068], ["N", 0.1667, 0.8333, 0.068], ["N", 0.0, 0.0, 0.068], ["N", 0.1667, 0.3333, 0.068], ["N", 0.3333, 0.6667, 0.068], ["N", 0.3333, 0.1667, 0.068], ["N", 0.5, 0.5, 0.068], ["N", 0.6667, 0.8333, 0.068], ["N", 0.5, 0.0, 0.068], ["N", 0.6667, 0.3333, 0.068], ["N", 0.8333, 0.6667, 0.068], ["N", 0.8333, 0.1667, 0.068], ["Ga", 0.0, 0.5, 0.1091], ["Ga", 0.1667, 0.8333, 0.1091], ["Ga", 0.0, 0.0, 0.1091], ["Ga", 0.1667, 0.3333, 0.1091], ["Ga", 0.3333, 0.6667, 0.1091], ["Ga", 0.3333, 0.1667, 0.1091], ["Ga", 0.5, 0.5, 0.1091], ["Ga", 0.6667, 0.8333, 0.1091], ["Ga", 0.5, 0.0, 0.1091], ["Ga", 0.6667, 0.3333, 0.1091], ["Ga", 0.8333, 0.6667, 0.1091], ["Ga", 0.8333, 0.1667, 0.1091], ["N", 0.1667, 0.6667, 0.1226], ["N", 0.3333, 1.0, 0.1226], ["N", 0.1667, 0.1667, 0.1226], ["N", 0.3333, 0.5, 0.1226], ["N", 0.5, 0.8333, 0.1226], ["N", 0.5, 0.3333, 0.1226], ["N", 0.6667, 0.6667, 0.1226], ["N", 0.8333, 1.0, 0.1226], ["N", 0.6667, 0.1667, 0.1226], ["N", 0.8333, 0.5, 0.1226], ["N", 0.0, 0.8333, 0.1226], ["N", 1.0, 0.3333, 0.1226], ["Ga", 0.1667, 0.6667, 0.1637], ["Ga", 0.3333, 1.0, 0.1637], ["Ga", 0.1667, 0.1667, 0.1637], ["Ga", 0.3333, 0.5, 0.1637], ["Ga", 0.5, 0.8333, 0.1637], ["Ga", 0.5, 0.3333, 0.1637], ["Ga", 0.6667, 0.6667, 0.1637], ["Ga", 0.8333, 1.0, 0.1637], ["Ga", 0.6667, 0.1667, 0.1637], ["Ga", 0.8333, 0.5, 0.1637], ["Ga", 0.0, 0.8333, 0.1637], ["Ga", 1.0, 0.3333, 0.1637], ["N", 0.0, 0.5, 0.1771], ["N", 0.1667, 0.8333, 0.1771], ["N", 0.0, 0.0, 0.1771], ["N", 0.1667, 0.3333, 0.1771], ["N", 0.3333, 0.6667, 0.1771], ["N", 0.3333, 0.1667, 0.1771], ["N", 0.5, 0.5, 0.1771], ["N", 0.6667, 0.8333, 0.1771], ["N", 0.5, 0.0, 0.1771], ["N", 0.6667, 0.3333, 0.1771], ["N", 0.8333, 0.6667, 0.1771], ["N", 0.8333, 0.1667, 0.1771], ["Ga", 0.0, 0.5, 0.2182], ["Ga", 0.1667, 0.8333, 0.2182], ["Ga", 0.0, 0.0, 0.2182], ["Ga", 0.1667, 0.3333, 0.2182], ["Ga", 0.3333, 0.6667, 0.2182], ["Ga", 0.3333, 0.1667, 0.2182], ["Ga", 0.5, 0.5, 0.2182], ["Ga", 0.6667, 0.8333, 0.2182], ["Ga", 0.5, 0.0, 0.2182], ["Ga", 0.6667, 0.3333, 0.2182], ["Ga", 0.8333, 0.6667, 0.2182], ["Ga", 0.8333, 0.1667, 0.2182], ["N", 0.1667, 0.6667, 0.2317], ["N", 0.3333, 1.0, 0.2317], ["N", 0.1667, 0.1667, 0.2317], ["N", 0.3333, 0.5, 0.2317], ["N", 0.5, 0.8333, 0.2317], ["N", 0.5, 0.3333, 0.2317], ["N", 0.6667, 0.6667, 0.2317], ["N", 0.8333, 1.0, 0.2317], ["N", 0.6667, 0.1667, 0.2317], ["N", 0.8333, 0.5, 0.2317], ["N", 0.0, 0.8333, 0.2317], ["N", 1.0, 0.3333, 0.2317], ["H", 0.3333, 1.0, 0.2531], ["H", 0.1667, 0.1667, 0.2531], ["H", 0.3333, 0.5, 0.2531], ["H", 0.5, 0.8333, 0.2531], ["H", 0.6667, 0.6667, 0.2531], ["H", 0.6667, 0.1667, 0.2531], ["H", 0.8333, 0.5, 0.2531], ["H", 0.0, 0.8333, 0.2531], ["H", 1.0, 0.3333, 0.2531], ["O", 0.8649, 0.6755, 0.6217], ["Si", 0.9948, 0.8309, 0.6398], ["O", 0.9272, 0.0071, 0.9143], ["O", 0.9975, 0.3179, 0.9212], ["O", 0.114, 0.304, 0.7943], ["O", 0.8909, 0.739, 0.8202], ["O", 0.7245, 0.2202, 0.8266], ["O", 0.5612, 0.5403, 0.6269], ["O", 0.9132, 0.6373, 0.7677], ["O", 0.1096, 0.9287, 0.6665], ["O", 0.863, 0.8646, 0.7687], ["O", 0.5956, 0.429, 0.9069], ["O", 0.3655, 0.8012, 0.8606], ["Nb", 0.3297, 0.0137, 0.9435], ["O", 0.2871, 0.9989, 0.8532], ["Si", 0.5257, 0.7074, 0.9477], ["O", 0.7458, 0.9929, 0.7935], ["O", 0.8435, 0.1782, 0.6285], ["Nb", 0.6246, 0.053, 0.8076], ["O", 0.6725, 0.2782, 0.7261], ["O", 0.3245, 0.1553, 0.9628], ["O", 0.1561, 0.5809, 0.9281], ["O", 0.9124, 0.5223, 0.8273], ["O", 0.488, 0.031, 0.9607], ["Si", 0.2124, 0.3506, 0.6617], ["Si", 0.0731, 0.5974, 0.8377], ["Nb", 0.9923, 0.8389, 0.7026], ["O", 0.7543, 0.7159, 0.9181], ["O", 0.3471, 0.6692, 0.627], ["O", 0.5416, 0.5638, 0.9566], ["O", 0.4908, 0.636, 0.7193], ["Nb", 0.8598, 0.1265, 0.9216], ["Nb", 0.4669, 0.8065, 0.7224], ["O", 0.353, 0.4968, 0.6642], ["Nb", 0.0717, 0.6421, 0.7486], ["O", 0.0721, 0.612, 0.8718], ["O", 0.385, 0.3123, 0.7965], ["Si", 0.7125, 0.8538, 0.7758], ["O", 0.3518, 0.5338, 0.7905], ["Nb", 0.2091, 0.2116, 0.7813], ["O", 0.2319, 0.251, 0.7439], ["Si", 0.7963, 0.5723, 0.8285], ["O", 0.1752, 0.3871, 0.9628], ["Nb", 0.0589, 0.6544, 0.9094], ["O", 0.1189, 0.0241, 0.7922], ["O", 0.7279, 0.4835, 0.6893], ["O", 0.3387, 0.8605, 0.9147], ["Nb", 0.9899, 0.8179, 0.7859], ["O", 0.5124, 0.0673, 0.8792], ["Si", 0.7914, 0.3948, 0.7062], ["O", 0.6653, 0.4936, 0.8073], ["Si", 0.3935, 0.1132, 0.8761], ["O", 0.8529, 0.6876, 0.9626], ["O", 0.5829, 0.5136, 0.7542], ["Si", 0.5486, 0.1378, 0.7408], ["O", 0.1894, 0.8573, 0.9624], ["O", 0.8228, 0.3212, 0.6797], ["O", 0.5954, 0.1233, 0.7726], ["O", 0.9982, 0.9728, 0.9645], ["Nb", 0.9438, 0.3323, 0.6509], ["O", 0.669, 0.8349, 0.9608], ["O", 0.8882, 0.1834, 0.8779], ["O", 0.2265, 0.2309, 0.6783], ["Si", 0.6305, 0.3922, 0.8762], ["Nb", 0.4777, 0.871, 0.8939], ["O", 0.1495, 0.5146, 0.8266], ["Nb", 0.6951, 0.5358, 0.9381], ["O", 0.4636, 0.3746, 0.7076], ["O", 0.8319, 0.1353, 0.9597], ["O", 0.9954, 0.4846, 0.628], ["O", 0.1037, 0.0135, 0.7174], ["Nb", 0.6098, 0.5726, 0.7127], ["O", 0.8893, 0.7357, 0.6665], ["O", 0.1605, 0.7589, 0.8261], ["O", 0.4371, 0.9868, 0.6294], ["O", 0.621, 0.6316, 0.6739], ["Nb", 0.9242, 0.853, 0.9343], ["O", 0.3191, 0.1582, 0.6267], ["O", 0.7179, 0.5373, 0.8587], ["O", 0.0614, 0.8307, 0.914], ["O", 0.692, 0.394, 0.6299], ["O", 0.141, 0.8398, 0.6252], ["Nb", 0.7148, 0.5528, 0.6489], ["O", 0.388, 0.6859, 0.963], ["O", 0.2894, 0.7206, 0.7347], ["O", 0.6713, 0.0273, 0.9057], ["Nb", 0.7228, 0.1556, 0.866], ["O", 0.9308, 0.4882, 0.7249], ["Nb", 0.3069, 0.0179, 0.6486], ["O", 0.9664, 0.9466, 0.6254], ["O", 0.1447, 0.3192, 0.6297], ["O", 0.8044, 0.7323, 0.718], ["O", 0.7303, 0.325, 0.8791], ["O", 0.1492, 0.8225, 0.7678], ["Si", 0.187, 0.4759, 0.7958], ["O", 0.6685, 0.4002, 0.9637], ["O", 0.4251, 0.9467, 0.8132], ["O", 0.9691, 0.4522, 0.9652], ["Si", 0.3119, 0.8794, 0.8382], ["O", 0.8792, 0.5495, 0.918], ["O", 0.5218, 0.9993, 0.7234], ["Si", 0.078, 0.4317, 0.946], ["O", 0.4058, 0.145, 0.7397], ["O", 0.6173, 0.8502, 0.7499], ["Nb", 0.4843, 0.6866, 0.6517], ["O", 0.4777, 0.2729, 0.8638], ["O", 0.3712, 0.0935, 0.6838], ["Nb", 0.3093, 0.1944, 0.7109], ["O", 0.6315, 0.8124, 0.6285], ["O", 0.1169, 0.5322, 0.7729], ["O", 0.0819, 0.7484, 0.7134], ["O", 0.0829, 0.3573, 0.6771], ["O", 0.3272, 0.0975, 0.9067], ["O", 0.5092, 0.7381, 0.9141], ["Nb", 0.5252, 0.5174, 0.7889], ["O", 0.6254, 0.7153, 0.7952], ["O", 0.6376, 0.9797, 0.8462], ["O", 0.4744, 0.7961, 0.6817]]}, "structure_after_r2scan": {"lattice_angstrom": [[9.567, 5.524, 0.0], [-9.567, 5.524, 0.0], [0.0, 0.0, 47.604]], "sites_fractional": [["Ga", 0.9979, 0.4972, 0.5891], ["Ga", 0.162, 0.8297, 0.5865], ["Ga", 0.9939, 0.9929, 0.5894], ["Ga", 0.1638, 0.329, 0.5911], ["Ga", 0.3326, 0.6649, 0.589], ["Ga", 0.3288, 0.1639, 0.588], ["Ga", 0.5047, 0.5012, 0.589], ["Ga", 0.6637, 0.8307, 0.5907], ["Ga", 0.4908, 0.9947, 0.5914], ["Ga", 0.6667, 0.3357, 0.5911], ["Ga", 0.8339, 0.6656, 0.5838], ["Ga", 0.8308, 0.163, 0.5893], ["N", 0.1649, 0.6629, 0.5759], ["N", 0.33, 0.9981, 0.5751], ["N", 0.1611, 0.1631, 0.5764], ["N", 0.3328, 0.4951, 0.577], ["N", 0.4982, 0.8343, 0.5763], ["N", 0.4989, 0.3311, 0.5766], ["N", 0.6663, 0.6681, 0.5746], ["N", 0.8288, 0.9967, 0.5763], ["N", 0.6611, 0.1644, 0.5784], ["N", 0.832, 0.4945, 0.5747], ["N", 0.9996, 0.8329, 0.573], ["N", 0.9993, 0.3306, 0.5761], ["Ga", 0.1664, 0.6658, 0.5348], ["Ga", 0.3337, 0.0, 0.5345], ["Ga", 0.1654, 0.1663, 0.5352], ["Ga", 0.3329, 0.4987, 0.5355], ["Ga", 0.5003, 0.8342, 0.5354], ["Ga", 0.5005, 0.3334, 0.5351], ["Ga", 0.6659, 0.6676, 0.5342], ["Ga", 0.8324, 0.9991, 0.5353], ["Ga", 0.6654, 0.1662, 0.536], ["Ga", 0.8332, 0.4981, 0.5342], ["Ga", 0.0006, 0.8344, 0.5333], ["Ga", 0.0003, 0.3329, 0.5352], ["N", 0.0, 0.5, 0.5214], ["N", 0.1667, 0.8333, 0.5214], ["N", 0.0, 0.0, 0.5214], ["N", 0.1667, 0.3333, 0.5214], ["N", 0.3333, 0.6667, 0.5214], ["N", 0.3333, 0.1667, 0.5214], ["N", 0.5, 0.5, 0.5214], ["N", 0.6667, 0.8333, 0.5214], ["N", 0.5, 0.0, 0.5214], ["N", 0.6667, 0.3333, 0.5214], ["N", 0.8333, 0.6667, 0.5214], ["N", 0.8333, 0.1667, 0.5214], ["Ga", 0.0, 0.5, 0.4803], ["Ga", 0.1667, 0.8333, 0.4803], ["Ga", 0.0, 0.0, 0.4803], ["Ga", 0.1667, 0.3333, 0.4803], ["Ga", 0.3333, 0.6667, 0.4803], ["Ga", 0.3333, 0.1667, 0.4803], ["Ga", 0.5, 0.5, 0.4803], ["Ga", 0.6667, 0.8333, 0.4803], ["Ga", 0.5, 0.0, 0.4803], ["Ga", 0.6667, 0.3333, 0.4803], ["Ga", 0.8333, 0.6667, 0.4803], ["Ga", 0.8333, 0.1667, 0.4803], ["N", 0.1667, 0.6667, 0.4668], ["N", 0.3333, 1.0, 0.4668], ["N", 0.1667, 0.1667, 0.4668], ["N", 0.3333, 0.5, 0.4668], ["N", 0.5, 0.8333, 0.4668], ["N", 0.5, 0.3333, 0.4668], ["N", 0.6667, 0.6667, 0.4668], ["N", 0.8333, 1.0, 0.4668], ["N", 0.6667, 0.1667, 0.4668], ["N", 0.8333, 0.5, 0.4668], ["N", 0.0, 0.8333, 0.4668], ["N", 1.0, 0.3333, 0.4668], ["Ga", 0.1667, 0.6667, 0.4257], ["Ga", 0.3333, 1.0, 0.4257], ["Ga", 0.1667, 0.1667, 0.4257], ["Ga", 0.3333, 0.5, 0.4257], ["Ga", 0.5, 0.8333, 0.4257], ["Ga", 0.5, 0.3333, 0.4257], ["Ga", 0.6667, 0.6667, 0.4257], ["Ga", 0.8333, 1.0, 0.4257], ["Ga", 0.6667, 0.1667, 0.4257], ["Ga", 0.8333, 0.5, 0.4257], ["Ga", 0.0, 0.8333, 0.4257], ["Ga", 1.0, 0.3333, 0.4257], ["N", 0.0, 0.5, 0.4123], ["N", 0.1667, 0.8333, 0.4123], ["N", 0.0, 0.0, 0.4123], ["N", 0.1667, 0.3333, 0.4123], ["N", 0.3333, 0.6667, 0.4123], ["N", 0.3333, 0.1667, 0.4123], ["N", 0.5, 0.5, 0.4123], ["N", 0.6667, 0.8333, 0.4123], ["N", 0.5, 0.0, 0.4123], ["N", 0.6667, 0.3333, 0.4123], ["N", 0.8333, 0.6667, 0.4123], ["N", 0.8333, 0.1667, 0.4123], ["Ga", 0.0, 0.5, 0.3712], ["Ga", 0.1667, 0.8333, 0.3712], ["Ga", 0.0, 0.0, 0.3712], ["Ga", 0.1667, 0.3333, 0.3712], ["Ga", 0.3333, 0.6667, 0.3712], ["Ga", 0.3333, 0.1667, 0.3712], ["Ga", 0.5, 0.5, 0.3712], ["Ga", 0.6667, 0.8333, 0.3712], ["Ga", 0.5, 0.0, 0.3712], ["Ga", 0.6667, 0.3333, 0.3712], ["Ga", 0.8333, 0.6667, 0.3712], ["Ga", 0.8333, 0.1667, 0.3712], ["N", 0.1667, 0.6667, 0.3577], ["N", 0.3333, 1.0, 0.3577], ["N", 0.1667, 0.1667, 0.3577], ["N", 0.3333, 0.5, 0.3577], ["N", 0.5, 0.8333, 0.3577], ["N", 0.5, 0.3333, 0.3577], ["N", 0.6667, 0.6667, 0.3577], ["N", 0.8333, 1.0, 0.3577], ["N", 0.6667, 0.1667, 0.3577], ["N", 0.8333, 0.5, 0.3577], ["N", 0.0, 0.8333, 0.3577], ["N", 1.0, 0.3333, 0.3577], ["H", 0.3333, 1.0, 0.3363], ["H", 0.1667, 0.1667, 0.3363], ["H", 0.3333, 0.5, 0.3363], ["H", 0.5, 0.8333, 0.3363], ["H", 0.6667, 0.6667, 0.3363], ["H", 0.6667, 0.1667, 0.3363], ["H", 0.8333, 0.5, 0.3363], ["H", 0.0, 0.8333, 0.3363], ["H", 1.0, 0.3333, 0.3363], ["Ga", 0.9983, 0.4965, 0.0018], ["Ga", 0.1702, 0.836, 0.0011], ["Ga", 0.002, 0.0005, 0.0016], ["Ga", 0.1685, 0.34, 0.9999], ["Ga", 0.3405, 0.671, 0.9999], ["Ga", 0.3335, 0.1694, 0.0009], ["Ga", 0.504, 0.5066, 0.999], ["Ga", 0.671, 0.8391, 0.9995], ["Ga", 0.5024, 0.0059, 0.9996], ["Ga", 0.67, 0.3406, 0.0003], ["Ga", 0.8393, 0.6712, 0.0015], ["Ga", 0.8367, 0.168, 0.9986], ["N", 0.17, 0.6667, 0.0126], ["N", 0.3362, 0.0037, 0.0145], ["N", 0.1674, 0.1715, 0.013], ["N", 0.3387, 0.5032, 0.0135], ["N", 0.5053, 0.8415, 0.0135], ["N", 0.5005, 0.3386, 0.0129], ["N", 0.6698, 0.6702, 0.0132], ["N", 0.8354, 0.0022, 0.0136], ["N", 0.6714, 0.173, 0.012], ["N", 0.8359, 0.5039, 0.0145], ["N", 0.0048, 0.835, 0.0148], ["N", 0.9996, 0.3299, 0.0147], ["Ga", 0.1675, 0.6667, 0.0542], ["Ga", 0.334, 0.0004, 0.0548], ["Ga", 0.1668, 0.1678, 0.0543], ["Ga", 0.3343, 0.5002, 0.0543], ["Ga", 0.5009, 0.8348, 0.0542], ["Ga", 0.4999, 0.3345, 0.0542], ["Ga", 0.6666, 0.667, 0.0543], ["Ga", 0.8331, 0.0003, 0.0544], ["Ga", 0.6677, 0.1674, 0.0538], ["Ga", 0.8336, 0.5005, 0.055], ["Ga", 0.0007, 0.8333, 0.0552], ["Ga", 0.9996, 0.3318, 0.0548], ["N", 0.0, 0.5, 0.068], ["N", 0.1667, 0.8333, 0.068], ["N", 0.0, 0.0, 0.068], ["N", 0.1667, 0.3333, 0.068], ["N", 0.3333, 0.6667, 0.068], ["N", 0.3333, 0.1667, 0.068], ["N", 0.5, 0.5, 0.068], ["N", 0.6667, 0.8333, 0.068], ["N", 0.5, 0.0, 0.068], ["N", 0.6667, 0.3333, 0.068], ["N", 0.8333, 0.6667, 0.068], ["N", 0.8333, 0.1667, 0.068], ["Ga", 0.0, 0.5, 0.1091], ["Ga", 0.1667, 0.8333, 0.1091], ["Ga", 0.0, 0.0, 0.1091], ["Ga", 0.1667, 0.3333, 0.1091], ["Ga", 0.3333, 0.6667, 0.1091], ["Ga", 0.3333, 0.1667, 0.1091], ["Ga", 0.5, 0.5, 0.1091], ["Ga", 0.6667, 0.8333, 0.1091], ["Ga", 0.5, 0.0, 0.1091], ["Ga", 0.6667, 0.3333, 0.1091], ["Ga", 0.8333, 0.6667, 0.1091], ["Ga", 0.8333, 0.1667, 0.1091], ["N", 0.1667, 0.6667, 0.1226], ["N", 0.3333, 1.0, 0.1226], ["N", 0.1667, 0.1667, 0.1226], ["N", 0.3333, 0.5, 0.1226], ["N", 0.5, 0.8333, 0.1226], ["N", 0.5, 0.3333, 0.1226], ["N", 0.6667, 0.6667, 0.1226], ["N", 0.8333, 1.0, 0.1226], ["N", 0.6667, 0.1667, 0.1226], ["N", 0.8333, 0.5, 0.1226], ["N", 0.0, 0.8333, 0.1226], ["N", 1.0, 0.3333, 0.1226], ["Ga", 0.1667, 0.6667, 0.1637], ["Ga", 0.3333, 1.0, 0.1637], ["Ga", 0.1667, 0.1667, 0.1637], ["Ga", 0.3333, 0.5, 0.1637], ["Ga", 0.5, 0.8333, 0.1637], ["Ga", 0.5, 0.3333, 0.1637], ["Ga", 0.6667, 0.6667, 0.1637], ["Ga", 0.8333, 1.0, 0.1637], ["Ga", 0.6667, 0.1667, 0.1637], ["Ga", 0.8333, 0.5, 0.1637], ["Ga", 0.0, 0.8333, 0.1637], ["Ga", 1.0, 0.3333, 0.1637], ["N", 0.0, 0.5, 0.1771], ["N", 0.1667, 0.8333, 0.1771], ["N", 0.0, 0.0, 0.1771], ["N", 0.1667, 0.3333, 0.1771], ["N", 0.3333, 0.6667, 0.1771], ["N", 0.3333, 0.1667, 0.1771], ["N", 0.5, 0.5, 0.1771], ["N", 0.6667, 0.8333, 0.1771], ["N", 0.5, 0.0, 0.1771], ["N", 0.6667, 0.3333, 0.1771], ["N", 0.8333, 0.6667, 0.1771], ["N", 0.8333, 0.1667, 0.1771], ["Ga", 0.0, 0.5, 0.2182], ["Ga", 0.1667, 0.8333, 0.2182], ["Ga", 0.0, 0.0, 0.2182], ["Ga", 0.1667, 0.3333, 0.2182], ["Ga", 0.3333, 0.6667, 0.2182], ["Ga", 0.3333, 0.1667, 0.2182], ["Ga", 0.5, 0.5, 0.2182], ["Ga", 0.6667, 0.8333, 0.2182], ["Ga", 0.5, 0.0, 0.2182], ["Ga", 0.6667, 0.3333, 0.2182], ["Ga", 0.8333, 0.6667, 0.2182], ["Ga", 0.8333, 0.1667, 0.2182], ["N", 0.1667, 0.6667, 0.2317], ["N", 0.3333, 1.0, 0.2317], ["N", 0.1667, 0.1667, 0.2317], ["N", 0.3333, 0.5, 0.2317], ["N", 0.5, 0.8333, 0.2317], ["N", 0.5, 0.3333, 0.2317], ["N", 0.6667, 0.6667, 0.2317], ["N", 0.8333, 1.0, 0.2317], ["N", 0.6667, 0.1667, 0.2317], ["N", 0.8333, 0.5, 0.2317], ["N", 0.0, 0.8333, 0.2317], ["N", 1.0, 0.3333, 0.2317], ["H", 0.3333, 1.0, 0.2531], ["H", 0.1667, 0.1667, 0.2531], ["H", 0.3333, 0.5, 0.2531], ["H", 0.5, 0.8333, 0.2531], ["H", 0.6667, 0.6667, 0.2531], ["H", 0.6667, 0.1667, 0.2531], ["H", 0.8333, 0.5, 0.2531], ["H", 0.0, 0.8333, 0.2531], ["H", 1.0, 0.3333, 0.2531], ["O", 0.8617, 0.6677, 0.622], ["Si", 0.9898, 0.8225, 0.6403], ["O", 0.9149, 0.9931, 0.9148], ["O", 0.9888, 0.309, 0.9209], ["O", 0.0999, 0.2828, 0.7941], ["O", 0.8773, 0.7195, 0.8197], ["O", 0.7106, 0.201, 0.8262], ["O", 0.5571, 0.5346, 0.6268], ["O", 0.8995, 0.6167, 0.7674], ["O", 0.104, 0.9138, 0.6672], ["O", 0.8473, 0.8443, 0.7685], ["O", 0.5853, 0.4151, 0.9067], ["O", 0.3502, 0.7857, 0.8614], ["Nb", 0.3301, 0.0089, 0.9435], ["O", 0.2762, 0.9835, 0.8529], ["Si", 0.522, 0.7, 0.9474], ["O", 0.7278, 0.9676, 0.7946], ["O", 0.8397, 0.1691, 0.6281], ["Nb", 0.61, 0.0343, 0.8072], ["O", 0.6625, 0.2553, 0.7245], ["O", 0.3247, 0.1519, 0.9625], ["O", 0.1463, 0.5721, 0.9278], ["O", 0.9006, 0.5034, 0.8262], ["O", 0.4882, 0.0273, 0.961], ["Si", 0.2062, 0.3377, 0.662], ["Si", 0.0607, 0.5781, 0.837], ["Nb", 0.982, 0.8211, 0.703], ["O", 0.7467, 0.7034, 0.9181], ["O", 0.3423, 0.6577, 0.627], ["O", 0.5354, 0.5554, 0.9567], ["O", 0.4796, 0.6148, 0.7194], ["Nb", 0.8515, 0.1166, 0.9218], ["Nb", 0.454, 0.784, 0.7223], ["O", 0.3495, 0.4816, 0.6634], ["Nb", 0.0602, 0.6218, 0.7482], ["O", 0.0558, 0.5898, 0.871], ["O", 0.3702, 0.29, 0.7971], ["Si", 0.696, 0.8302, 0.7763], ["O", 0.338, 0.5115, 0.7903], ["Nb", 0.1956, 0.1909, 0.7814], ["O", 0.222, 0.2316, 0.7439], ["Si", 0.7845, 0.5531, 0.8279], ["O", 0.169, 0.3799, 0.9626], ["Nb", 0.0413, 0.6344, 0.9083], ["O", 0.1049, 0.0028, 0.7916], ["O", 0.7203, 0.4675, 0.6889], ["O", 0.346, 0.8578, 0.9158], ["Nb", 0.9748, 0.7969, 0.7851], ["O", 0.5032, 0.0535, 0.8786], ["Si", 0.782, 0.3759, 0.7053], ["O", 0.6516, 0.4708, 0.8074], ["Si", 0.3839, 0.0983, 0.8756], ["O", 0.8472, 0.6775, 0.9624], ["O", 0.5706, 0.4919, 0.7543], ["Si", 0.5389, 0.1176, 0.7399], ["O", 0.188, 0.8559, 0.9624], ["O", 0.8181, 0.3084, 0.6784], ["O", 0.5865, 0.1043, 0.7718], ["O", 0.9939, 0.9624, 0.9642], ["Nb", 0.9431, 0.3231, 0.6503], ["O", 0.6663, 0.8271, 0.9606], ["O", 0.8783, 0.1686, 0.878], ["O", 0.2167, 0.2156, 0.6786], ["Si", 0.6199, 0.3768, 0.876], ["Nb", 0.4743, 0.8596, 0.8933], ["O", 0.1377, 0.4949, 0.8265], ["Nb", 0.6857, 0.5236, 0.9377], ["O", 0.4562, 0.356, 0.7073], ["O", 0.8282, 0.1278, 0.96], ["O", 0.9921, 0.477, 0.6281], ["O", 0.0965, 0.9939, 0.7182], ["Nb", 0.5998, 0.5527, 0.7131], ["O", 0.8802, 0.7264, 0.6667], ["O", 0.1489, 0.7406, 0.826], ["O", 0.4334, 0.9795, 0.6291], ["O", 0.6145, 0.6175, 0.6742], ["Nb", 0.9173, 0.8408, 0.9344], ["O", 0.3132, 0.1494, 0.627], ["O", 0.7094, 0.5217, 0.8586], ["O", 0.05, 0.8111, 0.9138], ["O", 0.6855, 0.3867, 0.6294], ["O", 0.1367, 0.8325, 0.6251], ["Nb", 0.7097, 0.5436, 0.6491], ["O", 0.3854, 0.6809, 0.963], ["O", 0.2756, 0.697, 0.7341], ["O", 0.6632, 0.0197, 0.9064], ["Nb", 0.7129, 0.1403, 0.8656], ["O", 0.9185, 0.4673, 0.7248], ["Nb", 0.3012, 0.0069, 0.6483], ["O", 0.9633, 0.9398, 0.6259], ["O", 0.1363, 0.3082, 0.6299], ["O", 0.7933, 0.7105, 0.7186], ["O", 0.7193, 0.3091, 0.879], ["O", 0.1355, 0.8012, 0.7672], ["Si", 0.1737, 0.4548, 0.7957], ["O", 0.6621, 0.3905, 0.9636], ["O", 0.4121, 0.9271, 0.8132], ["O", 0.9633, 0.4437, 0.9654], ["Si", 0.2995, 0.8618, 0.8384], ["O", 0.8635, 0.5284, 0.9181], ["O", 0.5078, 0.9766, 0.7232], ["Si", 0.0702, 0.4225, 0.9458], ["O", 0.3978, 0.128, 0.7394], ["O", 0.6007, 0.8265, 0.7505], ["Nb", 0.4807, 0.6727, 0.6512], ["O", 0.4672, 0.2587, 0.8635], ["O", 0.3638, 0.0792, 0.6837], ["Nb", 0.2997, 0.176, 0.711], ["O", 0.6278, 0.804, 0.6285], ["O", 0.1036, 0.5123, 0.773], ["O", 0.0684, 0.7264, 0.7128], ["O", 0.0794, 0.3485, 0.6776], ["O", 0.3186, 0.0844, 0.9064], ["O", 0.5061, 0.727, 0.9139], ["Nb", 0.5112, 0.4942, 0.789], ["O", 0.6108, 0.6916, 0.7957], ["O", 0.6249, 0.9618, 0.8471], ["O", 0.4675, 0.7768, 0.6818]]}, "definitions": "The barrier for holes is the channel's valence edge less the insulator's, and that for electrons is the insulator's conduction edge less the channel's. By our own rule, the glass's valence edge passes over one filled level for every 20 anions, which in oxides usually puts it 0.2 to 0.7 eV under the highest, and with nitrogen can put it further. Its conduction edge passes over up to as many empty levels that are spread over fewer than ten atoms.", "run_times": ["r²SCAN and HSE06 on the channel's crystal (4 atoms): 11 s on 16 vCPUs (Intel Xeon).", "melt, quench and vibrations of the glass with PET-MAD, 6 runs (99 atoms): 994 to 1,351 s each on 4 vCPUs (Intel Xeon).", "r²SCAN relaxation of the glass in the DFT code, 6 runs (99 atoms): 236 to 1,451 s each on 16 vCPUs (AMD EPYC, Intel Xeon).", "levels of the glass in the DFT code, once with HSE06 and twice with dielectric-dependent PBE0, 6 runs (99 atoms): 234 to 504 s each on 16 vCPUs (AMD EPYC, Intel Xeon).", "melt and quench of the insulator on the channel with PET-MAD, 10 runs (286 atoms): 634 to 1,940 s each on 16 vCPUs (AMD EPYC, Intel Xeon).", "r²SCAN relaxation of the stack in the DFT code, 10 runs (376 atoms): 416 to 824 s each on 16 vCPUs (AMD EPYC, Intel Xeon)."]}